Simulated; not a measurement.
{"formula": "Hf6Ni2S", "space_group": "C2/m", "property": "orbital make-up of the electronic states", "method": {"name": "r²SCAN, with Löwdin's projections of the states", "program": "our DFT code", "known_error": "In our tests on 61 crystals, our DFT code and VASP agreed within 0.05 eV on a centre and 1 point on a share nine times in ten, but another choice of orbitals often changes a share by 10 to 60% of itself, and typically moves a centre by 0.1 eV, or by 0.3 for an early metal's d and 0.7 for a metal's p."}, "notes": ["Our DFT code projects the states on free atoms' orbitals, made orthogonal by Löwdin's method, and our own script averages over energy, so counts and shares are approximate.", "A shell's centre is the mean energy of the middle 80% of its filled states, over all its element's atoms, and its marks are the means around their 10% and 90% points. Its count includes its share of the bonds, so a formally empty shell has one too.", "Energies are from the Fermi level, and states are counted down to −12 eV, or −17 for Hf 5d and S 3p. A shell may have gaps between its marks, so its centre is a mean and needn't be a level. Weight in a distant band can pull a mark far out, and the centre too.", "Densities of states are of both spins, and are converged to about 5%, except beside narrow peaks and in dips. Those at the Fermi level are averaged over about 0.1 eV, so beside a steep edge they take in its tail.", "The rest of the states lies in shells that aren't named, such as most elements' outer s, or in no orbital, as between the atoms. Most metals' empty p shells aren't projected on, so their neighbours' counts and shares take in part of that weight.", "These states are calculated without spin–orbit coupling, which would split Hf 5d."], "structure": {"cell": {"a": 11.166, "b": 3.367, "c": 8.957, "beta": 91.87}, "sites": [["Hf", "4i", 0.0727, 0, 0.2695], ["Hf", "4i", 0.3493, 0, 0.0779], ["Hf", "4i", 0.3611, 0, 0.4409], ["Ni", "4i", 0.245, 0, 0.7458], ["S", "2a", 0, 0, 0]], "relaxed_in": "r²SCAN", "starting_structure": "a calculated one from the Alexandria database"}, "values": {"filled_shells": {"Hf 5d": {"electrons_per_atom": 3.1, "centre_eV": -2.08, "lower_mark_eV": -5.2, "upper_mark_eV": -0.4}, "Ni 3d": {"electrons_per_atom": 8.8, "centre_eV": -2.64, "lower_mark_eV": -3.3, "upper_mark_eV": -1.5}, "S 3p": {"electrons_per_atom": 4.4, "centre_eV": -6.27, "lower_mark_eV": -7.5, "upper_mark_eV": -3.4}}, "states_at_the_fermi_level_per_eV_per_atom": 0.75, "mean_states_per_eV_per_atom_in_ranges_from_the_fermi_level": {"−1.5 to 0 eV": 0.81, "−0.3 to 0 eV": 0.7, "0 to 0.3 eV": 0.71, "0 to 1.5 eV": 0.79}, "shares_at_the_fermi_level_percent": {"Hf 5d": 72, "Ni 3d": 12, "S 3p": 1, "the rest": 15}, "states_at_the_fermi_level_per_eV_per_atom_of_its_element": {"Hf 5d": 0.81, "Ni 3d": 0.4, "S 3p": 0.079}}, "ground_state": {"method": "r²SCAN", "program": "our DFT code", "energy_above_hull_meV_per_atom": 51, "magnetic_order": "none"}, "notes_on_the_results": {"notes": ["Within 1.5 eV of the Fermi level the density of states, per eV and atom and averaged over about 0.1 eV, is highest (1.12) at −0.75 eV. Within 1.5 eV of the Fermi level it is lowest (0.62) at +1.35 eV."]}, "run_times": {"this_property": ["Our DFT code, r²SCAN single point with density of states (9 atoms, 484 k-points, 3,200-point k-mesh for the density of states): 55 s on 16 vCPUs (AMD EPYC)."]}}